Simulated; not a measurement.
{"film": "Mo5Si3", "face": "Mo₅Si₃(110)", "precursor": "MoO2Cl2", "co_reactants": ["SiH3CH3"], "about": "A calculated cycle of thermal atomic layer deposition (ALD), in growth on one face of the film itself, so it says nothing of nucleation on another material. Its values are calculated, and use a measurement only where they say so. The precursor and the process may never have been tried, and volatility wasn't calculated. * marks an adsorbed species, (g) a gas and (s) a solid. Formulas show which atoms are joined, and no multiple bonds.", "caveat": "In rev-vdW-DF2's tests of this slab with Cl, CO and an adatom, a finer k-mesh than the energies' moved an energy of adsorption by up to 0.01 eV (0.7%), a wider cell (where the site was the same) by 0.010 eV (0.5%), and more held layers by 0.11 eV (5.8%), where the percentages are of those energies' mean size.", "series": ["Thermal ALD on Mo₅Si₃(110) with SiH3CH3, in which the metal's precursor changes", "Thermal ALD on Mo₅Si₃(110) from MoO2Cl2, in which the co-reactant changes", "Thermal ALD from MoO2Cl2 and SiH3CH3, in which the film or its face changes"], "conditions": "MoO2Cl2 at 10 Pa for 2 s, then SiH3CH3 at 100 Pa for 10 s, each followed by 5 s in vacuum.", "method": {"slab": "The slab was cut from the crystal at rev-vdW-DF2's lattice (a = 9.661, c = 4.905 Å), and is 6.8 Å thick, with its lowest 39% of atoms held and Si outermost. In rev-vdW-DF2 it had the lowest surface energy of 18 endings of 3 low-index faces that aren't polar, each in its smallest cell, at chemical potentials midway between those of the film's equilibria with its two neighbouring solids.", "dft": "Plane-wave PAW DFT in our DFT code. Each adsorbed fragment and each step was calculated alone on a slab about 11 to 14 Å wide. Learned potentials proposed poses and paths, and rev-vdW-DF2 gave the structures and the adsorbates' harmonic vibrations. r²SCAN+rVV10, optB88-vdW and RPBE are single points on those. optB88-vdW is close kin to rev-vdW-DF2, so their agreement shows little. RPBE has no dispersion, and can leave a molecule unbound on those structures, which acts as a false barrier to its landing, so its kinetics means little for bulky precursors.", "network": "The steps were listed by rule: the loss of each ligand, the scissions of small fragments, chosen transfers of H and of ligands, and the ways to volatile products. A step outside that list may be faster. A metal complex or silane that any of our cycles doses is taken only in the pose in which it lands, even where a step makes it on the face. Some have a form that is lower by 0.2 to about 2 eV, so such a step can be far too slow. No step here joins C* to C2*, which can matter. ", "rates": "Harmonic transition-state theory, on the adsorbates' own modes less a saddle's lowest, with those under 50 cm⁻¹ raised to that, and ideal gases with their full entropy. There's no tunnelling, and equivalent paths count once. Diffusion and a molecule's landing in its adsorbed state are assumed to have no barrier. An atom joins or leaves a solid, with no barrier, as a bare adatom. On a flat face a lone one usually lies well above the solid, so the last ligand may leave more easily at a real step or island. A metal atom can also do so with one of the face's O, as at a kink, and in a further run with one halogen. Either can give etching, which may or may not be real. Where DFT's layers of a compound film's own elements, or of Al or Zn, gather into islands, atoms also pass straight between those and the solids, which can speed etching as well as growth, though a step's values are a lone adatom's. Other atoms first have to leave theirs.", "simulation": "Our own mean-field rate equations, with 15 sites a nm² and nothing fitted to measurements, ran from the clean face for up to 100 cycles. Residues can go on building up for thousands, so even a growth that isn't marked as still changing may later fall, or stop. By-products never return, one with a metal, Si or B but no C or H leaves no faster than its vapour pressure in that functional allows (where it isn't also a reactant, and the calculated solids and 100 Pa of O2 can make it up; RPBE's is often many powers of ten above the others', and can give false etching), and the face keeps its structure. In a cycle, residues stay on top and block the face, and a solid that their chemical potentials favour is only noted. The precursor was also run by itself, on the steps that all its cycles on this face share, and once more with its metal's carbides, nitrides, oxides and phosphides free to grow and one atomic layer of the film within reach. Any carbon of its own can also become graphite, with no barrier, in a third such run, and in no other. In those three its own O, and its N except on a nitride, are crowded as its other fragments are. No other solid has a surface of its own, so the model can miss the growth of an oxide that ends a real window. The cycles ended sooner only where they repeated exactly, or were very slow to integrate. Any others are marked as still changing if their deposit varied by over 5% plus 0.005 atoms a nm² in the last 30, unless they swing. A swing's mean can depend on the time steps. The metal and each calculated compound of the film's two elements can grow, with no barrier to nucleation or to mixing, though a bare metal atom reaches a compound only through its pure solid, and one atomic layer of the earlier film can react in each cycle, or in the whole of a reactant's run by itself. Many windows rest on that depth. Si or B that nothing takes up stays adsorbed, so its dose limits itself by assumption. Bare foreign adatoms that are under 1e-20 a site name no solid, unless the face also holds islands of them, or bare carbon chains.", "crowding": "A fragment's binding weakens as in DFT's layers of it, or of one with the same two or more atoms other than H, and steeply beyond the densest, which a small cell can make too sharp for a large ligand. Any other, and NH3, is raised by the layer's spreading pressure times its van der Waals footprint, and if it's volatile by at most its binding. Any attraction in DFT's layers is left out, unless single atoms gather into islands. A gas with a calculated vapour pressure counts as volatile above 1e-4 Pa, a sharp switch that can itself start or stop the growth. Only this cycle's own layers lend their curves, so another cycle on this face may crowd the same fragment differently. A molecule that may lie on top of the layer takes almost no room, so one that evaporates slowly can pile up past a layer. A metal complex's saddle is raised as its reactants are, and any other by the mean of its two sides. There are no hydrogen bonds between unlike species, so NH3 and H2O are hindered too much. In 5678 of our rev-vdW-DF2 calculations of a fragment or a saddle in a layer of another, made after this rule was chosen, the mean rise was 0.52 eV, and 0.80 eV by this rule, whose mean error was 0.50 eV (77% of the rises' mean size). 40% of those layers were of O, CO, Cl or F, and 75% on pure metals. A full layer can jam, since a step's products need their whole size in it, which can give a false lack of growth. Growth can be very sensitive to those sizes: making one residue 7% smaller cut one cycle's a hundredfold, and giving fragments that differ only in H their own sizes, in place of one, moved some onsets by over 200 K, in several functionals alike. The model also assumes that H crowds only H, that bare metal atoms crowd only each other, that a co-reactant's own O, N, halogen, Si, B, Al or Zn species crowd only each other (but for O beside a halide or oxide precursor), and that all the rest crowd each other. In DFT's layers those groups do crowd each other. The assumption stands in for a real layer's defects and for reactions on top of it, so the groups' amounts can add up to more than a real face holds. One further run has a single group."}, "checks_against_measurements": ["This model missed our pass mark against published processes (70% of each outcome right, and temperatures within 50 K, better than guessing their median and 75% in order). So did an earlier version, whose cases guided its changes. It ran at its own doses, on flat faces, and is fitted to no case, but wasn't built blind to any. Growth counted, self-limited or not, at any temperature that the paper tried, unless one foreign solid stayed favoured. The figures are rev-vdW-DF2's. Its new cases are too few for a pass. Of 6 processes that grew the metal, it grew it in 3, but all of those are just old cases with one more dose. In 6 that grew an oxide or a nitride, it grew no metal, but nothing else either. For 7 precursors, its temperatures of decomposition were a mean 219 K from the published ones (42% of the absolute temperature; +162 K with its sign), or 120 K (23%; +40 K) if their carbon can become graphite, against 85 K for guessing their median. Many of the published ones are only upper bounds, and one is disputed. On the old cases, which are no test of the changes, it grew the metal in 19 of the 24 that did (RPBE in 4, and rev-vdW-DF2 in 2 if every adsorbate crowds every other), and wrongly in 3 of the 11 that didn't. It was off by 78 K (16%; +58 K) in 18 lowest reported temperatures of growth, against 47 K for guessing, and by 267 K (50%; +255 K) in 8 of decomposition, or 126 K (24%; +37 K) with graphite, against 86 K. Temperatures outside 50 to 650 °C count as those ends, and without graphite 9 of the 15 precursors didn't decompose below 650 °C. Most of the processes that grew the metal burn the ligands of Ru, Rh or Ir, and none confirms the model's growth from a chloride, or of a silicide or an aluminide.", "The model also missed our pass mark on published processes for Co, Cu, Ni, Pt, W and four nitrides, with no silicide or aluminide among them. They were listed beforehand, but the model was then changed after runs on closely related cycles, and a few weren't calculated. In rev-vdW-DF2 it grew the metal in 13 of 15 that did (7 if every adsorbate crowds every other, and 4 in RPBE), though two of those were only a Cu precursor's own decomposition. The count stayed at 13 until more of nitrogen's steps were added, which made it 14, but that came after these results had been seen, so the gain is no test. It grew the metal in just 2 of 12 more that had been set aside as poorer tests. It grew a conducting nitride in 2 of 10 that did, and only from 450 °C. Of 28 that gave an oxide, another nitride or nothing, it wrongly grew the conductor in 11 (4 with that crowding), and nothing in 14. With O₂ or O₃ as the only co-reactant, all 12 processes of Co, Cu, Ni and W really gave oxides, but it gave the metal in 7. It was off by a mean 122 K (23% of the absolute temperature; +89 K with its sign) in 11 lowest reported temperatures of growth, most of all on the nitrides, against 79 K for guessing their median. In 11 temperatures of decomposition, many only bounds and none on Cu or Ni, it was off by 264 K (51%; +264 K), or 135 K (26%; +84 K) with graphite, against 66 K. Those figures count as 650 °C the 2 that didn't grow below that, and the 7 that didn't decompose (1 with graphite).", "Against the tabulated enthalpies of 26 whole reactions of 12 precursors (halides, carbonyls and RuO₄), for each molecule of precursor, the mean absolute error was 1.57 eV (47% of the mean size) in rev-vdW-DF2, 1.59 (47%) in r²SCAN+rVV10, 1.94 (57%) in optB88-vdW and 1.76 (52%) in RPBE. Every one was too far uphill in every method, so the methods' spread doesn't show this error. VASP repeated three of them in all but RPBE, and was a further 0.05 to 0.36 eV uphill (2% to 13% of the error). In rev-vdW-DF2, 93 differences between them of over 0.3 eV (5.1 on average) were 15% off, and 95% had the right sign. So rev-vdW-DF2 missed our pass mark (0.5 eV and 15%). For 3 that burn two precursors' ligands, the mean absolute error was 5.53 eV (8.9% of the mean size) in rev-vdW-DF2, 4.46 (7.1%) in r²SCAN+rVV10, 5.67 (9.1%) in optB88-vdW and 4.88 (7.8%) in RPBE. So rev-vdW-DF2 missed our pass mark (the same).", "Against 15 barriers of small molecules on Ru, Rh, Ir and NiAl, derived from measurements (three are those of functionals that match molecular beams, one of them RPBE), the mean absolute error was 0.41 eV (46% of the mean size) in rev-vdW-DF2, 0.50 (55%) in r²SCAN+rVV10, 0.35 (39%) in optB88-vdW and 0.16 (18%) in RPBE. On average rev-vdW-DF2 put the 7 from the gas 0.56 eV (77%) too low, the 5 splittings on the surface 0.29 eV (31%) too low and the 3 recombinations 0.28 eV (22%) too high. In rev-vdW-DF2, 29 differences between them of over 0.2 eV (0.87 on average) were 58% off, and 86% had the right sign. So rev-vdW-DF2 missed our pass mark (0.2 eV and 25%, with differences under 50% off and 85% right in sign). RPBE met it. Trends between faces are barely tested. No measured case had a halogen, a precursor or a large ligand, or was on Mo or a silicide.", "Against 9 binding energies of H, O and small molecules on Ru, Rh and Ir, derived from measurements, the mean absolute error was 0.33 eV (29% of the mean size) in rev-vdW-DF2, 0.49 (43%) in r²SCAN+rVV10, 0.33 (29%) in optB88-vdW and 0.29 (25%) in RPBE. In rev-vdW-DF2, all of them were too strong. RPBE's error is mostly that of NH₃ and two alkanes, which it binds too weakly or not at all. In rev-vdW-DF2, 7 differences between them of over 0.2 eV (0.61 on average) were 25% off, and 100% had the right sign. So rev-vdW-DF2 missed our pass mark (0.2 eV and 25%, with differences under 50% off and 85% right in sign). Trends between faces are barely tested. No measured case had a halogen, a precursor or a large ligand, or was on Mo or a compound."], "this_network": {"fragments": 78, "steps": {"with a saddle": 122, "with no saddle on their lowest proposed path": 2, "with an estimated top": 7, "dropped, since a fragment of theirs falls apart by itself": 1}, "layers": 16}, "how_steps_are_given": "Each functional's list is the reaction energy and the barrier (electronic, in eV), and log10 of the rate constant per second at 200, 300 and 400 °C. All are for the bare face, and count from reactants that lie apart, so crowding changes them. A rate is the constant times each reactant's coverage, and a landing's is for one site at its dose's pressure. The bonds and the prefactor are rev-vdW-DF2's, and the prefactor goes with the electronic barrier at 300 °C. The lists of fastest steps rank only scissions, chosen transfers and desorption, and not additions or most other reverse steps, which may be faster.", "cycle": {"simulation": "rev-vdW-DF2's at 575 °C", "outcome": "self-limited growth, off the film's composition, with solid SiO2 favoured", "its last cycle's balance for each Mo atom, to two figures, without traces but with side reactions, which an endless supply of gas can make huge": "1.4 MoO2Cl2(g) + 4.4 SiH3CH3(g) → MoSi2(s) + 0.059 MoOCl3(g) + 0.3 MoOCl2(g) + 0.97 SiCl2(g) + 0.16 C2H2(g) + 1.5 SiO(g) + 0.89 CO(g) + 8.3 H2(g) + 3.2 CH3(g)", "route": "One closed route along that cycle's net flows, for one unit of MoSi2. Others run beside it, so its net reaction needn't be the balance.", "net": {"reaction": "MoO2Cl2(g) + 5 SiH3CH3(g) → MoSi2(s) + SiCl2(g) + 2 SiO(g) + 15/2 H2(g) + 5 CH3(g)", "electronic energy, and free energy at 200, 300 and 400 °C with each gas at 1 bar, in eV": {"rev-vdW-DF2": [12.19, 5.51, 4.31, 3.1], "r²SCAN+rVV10": [12.51, 5.83, 4.63, 3.42], "optB88-vdW": [12.52, 5.84, 4.64, 3.43], "RPBE": [12.22, 5.54, 4.34, 3.13]}, "agreement": "The functionals agree on the sign at 300 °C, where they differ by up to 0.33 eV, or 7% of its mean size.", "by_other_methods": {"about": "Enthalpy at 298 K, partly from measurement. The gases and the solid's free atoms are in each method, in Gaussians, with rev-vdW-DF2's vibrations. The atoms condense by their elements' measured enthalpies of sublimation (CRC Handbook, 2000), and a compound forms from its elements in rev-vdW-DF2. It has no spin–orbit coupling, whose lowering of a heavy atom would put deposition further downhill. No rate or simulation uses it. Against the tabulated enthalpies of 12 reductions of gaseous halides and oxides by H₂, the mean absolute error was 0.46 eV (20% of the mean size) in ωB97M-V, 0.55 (23%) in ωB97M(2) and 0.35 (15%) in CCSD(T). So ωB97M-V missed our pass mark (0.5 eV and 15%). On the 26 reactions by which the slabs' methods were checked, the mean absolute error was 0.72 eV (21% of the mean size) in ωB97M-V, 0.85 (25%) in ωB97M(2) and 0.32 (9.4%) in CCSD(T). On the 3 that burn ligands, the mean absolute error was 1.68 eV (2.7% of the mean size) in ωB97M-V, 1.68 (2.7%) in ωB97M(2) and 0.32 (2.1%) in CCSD(T) (on the 1 that gave a value). No scored case had Rh or Ir.", "enthalpy_at_25_°C_eV": {"CCSD(T)": 10.23, "ωB97M-V": 10.19, "ωB97M(2)": 11.16}}}, "doses": [{"dose": "MoO2Cl2", "sum": "MoO2Cl2(g) + 3 Si* → MoSi2(s) + SiCl2(g) + 2 O*", "steps": [{"step": "MoO2Cl2(g) → MoO2Cl2*", "rev-vdW-DF2": [-2.66, 0.0, 3.8, 3.7, 3.7], "r²SCAN+rVV10": [-3.02, 0.0, 3.8, 3.7, 3.7], "optB88-vdW": [-2.56, 0.0, 3.8, 3.7, 3.7], "RPBE": [-0.7, 0.0, 3.8, 3.3, 2.5]}, {"step": "MoO2Cl2* → MoO2Cl* + Cl*, with no saddle by assumption", "note": "Many starts of MoO2Cl2* fell apart as they relaxed on the learned potential PET-MAD, so the simulation lets it split and rejoin with no saddle, beside any path that has one. DFT didn't test that.", "reaction_energy_eV": {"rev-vdW-DF2": -0.79, "r²SCAN+rVV10": -0.76, "optB88-vdW": -0.82, "RPBE": -0.85}}, {"step": "MoO2Cl* → MoOCl* + O*", "rev-vdW-DF2": [-0.35, 0.42, 9.6, 10.4, 10.9], "r²SCAN+rVV10": [-0.39, 0.48, 8.9, 9.8, 10.4], "optB88-vdW": [-0.36, 0.37, 10.1, 10.8, 11.2], "RPBE": [-0.32, 0.12, 12.7, 12.9, 13.1], "bonds_at_the_saddle": "Mo–O 2.73 Å", "log10_prefactor": 14.0}, {"step": "MoOCl* → MoO* + Cl*", "note": "Its lowest proposed path only rose, with no saddle, so the barrier is a lower bound for that path.", "rev-vdW-DF2": [0.12, 0.19, 10.5, 10.9, 11.1], "r²SCAN+rVV10": [0.19, 0.21, 10.4, 10.7, 11.0], "optB88-vdW": [0.1, 0.17, 10.7, 11.0, 11.3], "RPBE": [-0.26, 0.14, 11.1, 11.3, 11.5], "log10_prefactor": 12.6}, {"step": "MoO* → Mo(s) + O*, as at a kink, with no saddle by assumption", "reaction_energy_eV": {"rev-vdW-DF2": -1.42, "r²SCAN+rVV10": -1.5, "optB88-vdW": -1.4, "RPBE": -0.92}}, {"step": "1/2 Mo(s) + Si* → 1/2 MoSi2(s)", "times": "2", "reaction_energy_eV": {"rev-vdW-DF2": -0.9, "r²SCAN+rVV10": -0.98, "optB88-vdW": -0.83, "RPBE": -0.88}}, {"step": "Cl* + Si* → SiCl*", "rev-vdW-DF2": [0.14, 1.08, 1.7, 3.7, 5.1], "r²SCAN+rVV10": [0.13, 1.22, 0.1, 2.4, 4.0], "optB88-vdW": [0.09, 1.03, 2.2, 4.1, 5.4], "RPBE": [-0.01, 0.91, 3.4, 5.1, 6.3], "bonds_at_the_saddle": "Si–Cl 2.17 Å", "log10_prefactor": 13.1}, {"step": "SiCl* + Cl* → SiCl2*", "rev-vdW-DF2": [0.33, 1.11, 1.0, 3.1, 4.5], "r²SCAN+rVV10": [0.36, 1.24, -0.3, 1.9, 3.6], "optB88-vdW": [0.3, 1.1, 1.1, 3.2, 4.6], "RPBE": [0.22, 1.1, 1.1, 3.1, 4.6], "bonds_at_the_saddle": "Si–Cl 3.04 Å", "log10_prefactor": 12.8}, {"step": "SiCl2* → SiCl2(g)", "rev-vdW-DF2": [2.56, 2.56, -9.5, -5.0, -1.8], "r²SCAN+rVV10": [2.89, 2.89, -12.9, -7.8, -4.2], "optB88-vdW": [2.55, 2.55, -9.4, -4.9, -1.7], "RPBE": [1.82, 1.82, -1.6, 1.6, 3.8], "log10_prefactor": 17.6}]}, {"dose": "SiH3CH3", "sum": "5 SiH3CH3(g) + 2 O* → 2 SiO(g) + 15/2 H2(g) + 5 CH3(g) + 3 Si*", "steps": [{"step": "SiH3CH3(g) → SiH3CH3*", "times": "5", "rev-vdW-DF2": [-1.25, 0.0, 5.1, 5.0, 5.0], "r²SCAN+rVV10": [-1.38, 0.0, 5.1, 5.0, 5.0], "optB88-vdW": [-1.15, 0.0, 5.1, 5.0, 5.0], "RPBE": [-0.49, 0.0, 5.1, 5.0, 5.0]}, {"step": "SiH3CH3* → SiH2CH3* + H*, with no saddle by assumption", "times": "5", "note": "Many starts of SiH3CH3* fell apart as they relaxed on the learned potential PET-MAD, so the simulation lets it split and rejoin with no saddle, beside any path that has one. DFT didn't test that.", "reaction_energy_eV": {"rev-vdW-DF2": -0.69, "r²SCAN+rVV10": -0.7, "optB88-vdW": -0.73, "RPBE": -0.69}}, {"step": "SiH2CH3* → SiHCH3* + H*", "times": "5", "rev-vdW-DF2": [-0.06, 0.62, 6.7, 7.8, 8.6], "r²SCAN+rVV10": [-0.13, 0.6, 6.9, 8.0, 8.7], "optB88-vdW": [0.02, 0.66, 6.3, 7.4, 8.3], "RPBE": [-0.03, 0.53, 7.6, 8.6, 9.2], "bonds_at_the_saddle": "Si–H 1.83 Å", "log10_prefactor": 13.2}, {"step": "SiHCH3* → SiCH3* + H*", "times": "5", "rev-vdW-DF2": [-0.3, 0.33, 9.7, 10.2, 10.6], "r²SCAN+rVV10": [-0.32, 0.26, 10.5, 10.9, 11.2], "optB88-vdW": [-0.31, 0.33, 9.7, 10.2, 10.6], "RPBE": [-0.31, 0.16, 11.5, 11.7, 11.9], "bonds_at_the_saddle": "Si–H 1.89 Å", "log10_prefactor": 13.1}, {"step": "SiCH3* → CH3* + Si*", "times": "5", "rev-vdW-DF2": [0.54, 1.45, -2.9, -0.2, 1.6], "r²SCAN+rVV10": [0.59, 1.62, -4.6, -1.7, 0.4], "optB88-vdW": [0.63, 1.51, -3.5, -0.8, 1.2], "RPBE": [0.7, 1.6, -4.5, -1.6, 0.5], "bonds_at_the_saddle": "C–Si 2.22 Å", "log10_prefactor": 12.5}, {"step": "CH3* → CH3(g)", "times": "5", "rev-vdW-DF2": [2.36, 2.36, -7.3, -3.1, -0.2], "r²SCAN+rVV10": [2.26, 2.26, -6.2, -2.2, 0.6], "optB88-vdW": [2.3, 2.3, -6.6, -2.6, 0.3], "RPBE": [1.79, 1.79, -1.1, 2.0, 4.1], "log10_prefactor": 17.7}, {"step": "Si* + O* → SiO*", "times": "2", "rev-vdW-DF2": [0.19, 0.59, 6.7, 7.8, 8.6], "r²SCAN+rVV10": [0.29, 0.74, 5.2, 6.5, 7.5], "optB88-vdW": [0.12, 0.58, 6.9, 8.0, 8.7], "RPBE": [0.26, 0.59, 6.8, 7.8, 8.6], "bonds_at_the_saddle": "O–Si 2.30 Å", "log10_prefactor": 13.0}, {"step": "SiO* → SiO(g)", "times": "2", "rev-vdW-DF2": [2.32, 2.32, -7.3, -3.2, -0.3], "r²SCAN+rVV10": [2.62, 2.62, -10.6, -5.8, -2.6], "optB88-vdW": [2.24, 2.24, -6.5, -2.5, 0.3], "RPBE": [1.66, 1.66, -0.3, 2.6, 4.7], "log10_prefactor": 17.2}, {"step": "2 H* → H2*", "times": "15/2", "note": "Its top is the highest of several saddles.", "rev-vdW-DF2": [1.01, 1.18, 2.1, 4.3, 6.0], "r²SCAN+rVV10": [1.17, 1.29, 0.9, 3.4, 5.2], "optB88-vdW": [0.96, 1.14, 2.5, 4.7, 6.3], "RPBE": [0.86, 1.11, 2.8, 5.0, 6.5], "bonds_at_the_saddle": "H–H 0.76 Å", "log10_prefactor": 14.8}, {"step": "H2* → H2(g)", "times": "15/2", "rev-vdW-DF2": [0.06, 0.06, 11.4, 11.4, 11.3], "r²SCAN+rVV10": [0.05, 0.05, 11.5, 11.4, 11.4], "optB88-vdW": [0.07, 0.07, 11.3, 11.2, 11.2], "RPBE": [-0.01, 0.0, 12.2, 12.0, 11.8], "log10_prefactor": 11.9}]}]}, "competing_reactions": {"fastest_steps_of_each_reactant_and_ligand": {"MoO2Cl2*": [{"step": "MoO2Cl2* → MoO2Cl* + Cl*, with no saddle by assumption", "values": "as above"}, {"step": "MoO2Cl2* → MoOCl2* + O*", "rev-vdW-DF2": [-1.0, 0.25, 10.5, 10.9, 11.2], "r²SCAN+rVV10": [-1.06, 0.26, 10.3, 10.8, 11.1], "optB88-vdW": [-1.01, 0.18, 11.1, 11.5, 11.7], "RPBE": [-1.0, 0.02, 12.9, 12.9, 12.9], "bonds_at_the_saddle": "Mo–O 2.71 Å", "log10_prefactor": 13.1}, {"step": "MoO2Cl2* + Si* → MoO2Cl* + SiCl*", "rev-vdW-DF2": [-0.64, 0.53, 8.5, 9.5, 10.1], "r²SCAN+rVV10": [-0.62, 0.66, 7.0, 8.3, 9.1], "optB88-vdW": [-0.73, 0.4, 9.9, 10.6, 11.1], "RPBE": [-0.87, 0.12, 12.8, 13.1, 13.1], "bonds_at_the_saddle": "Mo–Cl 4.17 Å, Cl–Si 2.16 Å", "log10_prefactor": 14.1}, {"step": "MoO2Cl2* → MoO2Cl2(g)", "rev-vdW-DF2": [2.66, 2.66, -8.5, -3.7, -0.4], "r²SCAN+rVV10": [3.02, 3.02, -12.3, -6.9, -3.1], "optB88-vdW": [2.56, 2.56, -7.5, -2.9, 0.3], "RPBE": [0.7, 0.7, 12.4, 13.1, 13.1], "log10_prefactor": 19.7}], "SiH3CH3*": [{"step": "SiH3CH3* → SiH2CH3* + H*", "rev-vdW-DF2": [-0.69, 0.02, 12.7, 12.7, 12.7], "r²SCAN+rVV10": [-0.7, 0.03, 12.6, 12.7, 12.7], "optB88-vdW": [-0.73, 0.02, 12.7, 12.7, 12.7], "RPBE": [-0.69, 0.02, 12.8, 12.8, 12.8], "bonds_at_the_saddle": "Si–H 1.95 Å", "log10_prefactor": 12.9}, {"step": "SiH3CH3* → SiH3CH3(g)", "rev-vdW-DF2": [1.25, 1.25, 3.6, 5.8, 7.3], "r²SCAN+rVV10": [1.38, 1.38, 2.2, 4.7, 6.4], "optB88-vdW": [1.15, 1.15, 4.7, 6.8, 8.2], "RPBE": [0.49, 0.49, 11.7, 12.5, 13.0], "log10_prefactor": 16.8}, {"step": "SiH3CH3* → SiH3* + CH3*", "rev-vdW-DF2": [-0.2, 1.77, -5.9, -2.7, -0.4], "r²SCAN+rVV10": [-0.17, 1.87, -7.0, -3.6, -1.2], "optB88-vdW": [-0.23, 1.85, -6.7, -3.4, -1.0], "RPBE": [-0.05, 1.95, -7.8, -4.3, -1.8], "bonds_at_the_saddle": "C–Si 2.32 Å", "log10_prefactor": 12.9}]}, "the_precursor_alone": {"about": "One dose and purge of the precursor on the clean face at 400 °C, in rev-vdW-DF2's simulation.", "gases_given_off_less_taken_up_per_nm2": {"MoO2Cl2(g)": -15, "MoOCl3(g)": 9.7, "MoCl4(g)": 0.076, "SiCl2(g)": 0.02, "MoOCl2(g)": 0.018}, "left_on_each_nm2": {"O*": 20, "SiCl2*": 0.14}, "one_of_its_routes": "1/12 Mo5Si3(s) + MoO2Cl2(g) → 1/4 Mo3Si(s) + 2/3 MoOCl3(g) + 4/3 O*", "steps": [{"step": "MoO2Cl2(g) → MoO2Cl2*", "values": "as above"}, {"step": "MoO2Cl2* → MoOCl2* + O*", "times": "2/3", "values": "as above"}, {"step": "MoO2Cl2* → MoO2Cl* + Cl*, with no saddle by assumption", "times": "1/3", "values": "as above"}, {"step": "MoO2Cl* → MoOCl* + O*", "times": "1/3", "values": "as above"}, {"step": "MoOCl* → MoO* + Cl*", "times": "1/3", "values": "as above"}, {"step": "MoOCl2* + Cl* → MoOCl3*", "times": "2/3", "rev-vdW-DF2": [0.74, 0.92, 3.3, 5.0, 6.2], "r²SCAN+rVV10": [0.8, 0.99, 2.6, 4.4, 5.7], "optB88-vdW": [0.72, 0.89, 3.7, 5.3, 6.5], "RPBE": [0.57, 0.72, 5.5, 6.8, 7.7], "bonds_at_the_saddle": "Mo–Cl 3.33 Å", "log10_prefactor": 13.1}, {"step": "MoOCl3* → MoOCl3(g)", "times": "2/3", "rev-vdW-DF2": [3.43, 3.43, -16.0, -9.8, -5.5], "r²SCAN+rVV10": [3.58, 3.58, -17.6, -11.2, -6.6], "optB88-vdW": [3.34, 3.34, -15.0, -9.0, -4.8], "RPBE": [1.63, 1.63, 3.2, 6.0, 8.0], "log10_prefactor": 20.3}, {"step": "MoO* → Mo(s) + O*, as at a kink, with no saddle by assumption", "times": "1/3", "values": "as above"}, {"step": "3/4 Mo5Si3(s) → 5/4 Mo3Si(s) + Si*", "times": "1/5", "reaction_energy_eV": {"rev-vdW-DF2": 0.93, "r²SCAN+rVV10": 1.01, "optB88-vdW": 0.9, "RPBE": 0.94}}, {"step": "5/3 Mo(s) + Si* → 1/3 Mo5Si3(s)", "times": "1/5", "reaction_energy_eV": {"rev-vdW-DF2": -1.21, "r²SCAN+rVV10": -1.34, "optB88-vdW": -1.14, "RPBE": -1.21}}]}, "by_thermodynamics": {"about": "Each reactant's most favourable overall reaction by itself or with the film, whatever its rate, among the calculated solids and this network's gases, by rev-vdW-DF2's free energy at 300 °C.", "MoO2Cl2": {"reaction": "11/8 Mo5Si3(s) + MoO2Cl2(g) → 21/8 Mo3Si(s) + SiO2(s) + 1/2 SiCl4(g)", "electronic energy, and free energy at 200, 300 and 400 °C with each gas at 1 bar, in eV": {"rev-vdW-DF2": [-3.89, -3.12, -2.97, -2.83], "r²SCAN+rVV10": [-4.5, -3.73, -3.59, -3.44], "optB88-vdW": [-4.11, -3.34, -3.2, -3.05], "RPBE": [-2.76, -2.0, -1.85, -1.71]}, "agreement": "The functionals agree on the sign at 300 °C, where they differ by up to 1.74 eV, or 60% of its mean size."}, "SiH3CH3": {"reaction": "3/7 Mo5Si3(s) + SiH3CH3(g) → 8/7 MoSi2(s) + MoC(s) + 3 H2(g)", "electronic energy, and free energy at 200, 300 and 400 °C with each gas at 1 bar, in eV": {"rev-vdW-DF2": [-0.16, -1.35, -1.52, -1.71], "r²SCAN+rVV10": [0.06, -1.12, -1.3, -1.48], "optB88-vdW": [0.1, -1.09, -1.27, -1.45], "RPBE": [0.47, -0.71, -0.89, -1.07]}, "agreement": "The functionals agree on the sign at 300 °C, where they differ by up to 0.63 eV, or 51% of its mean size."}}, "decomposition_in_the_gas": {"method": "Single points in Gaussian bases in our DFT code, on PBE0-D3(BJ) structures, for the single steps that a search with the learned potential OrbMol-v2 found likeliest. Saddles have transition-state theory's rates, and bonds that break without one a ceiling, from rejoining at every collision. The rates are for 10 Pa of the vapour in 100 Pa of N2, and are forward ones alone, so less is lost where the products rejoin. Surfaces, chains and routes of several steps aren't counted, and can be far faster. Against 5 measured rates of silanes' and aluminium alkyls' eliminations at high pressure, the rates were off by a mean factor of 18.1 in ωB97M-V, 19.8 in PBE0-D3(BJ) and 86.0 in r²SCAN-D4. As free-energy barriers, in ωB97M-V, 8 differences between them of over 0.2 eV (0.68 on average) were 29% off, and 100% had the right sign. So ωB97M-V missed our pass mark (tenfold, with differences under 50% off and 85% right in sign). No transition metal's rate was checked, nor the slowing at low pressure. These rates aren't in the simulation.", "MoO2Cl2": {"fastest_at_400_°C": "MoO2Cl2 → MoO2Cl + Cl", "log10 of a ceiling on the calculated channels' forward rate per second at 200, 300 and 400 °C": {"ωB97M-V": [-27.8, -20.4, -15.4], "PBE0-D3(BJ)": [-28.8, -21.3, -16.1], "r²SCAN-D4": [-30.6, -22.7, -17.2], "ωB97M(2)": [-29.0, -21.4, -16.2], "CCSD(T)": [-27.8, -20.5, -15.4]}}, "SiH3CH3": {"fastest_at_400_°C": "SiH3CH3 → SiHCH3 + H2", "doubts": ["This molecule is one of the check's. At 915 °C and high pressure, ωB97M-V's rate for single molecules is 1.8 times too slow."], "log10 of the calculated channels' forward rate per second at 200, 300 and 400 °C": {"ωB97M-V": [-14.1, -9.2, -5.7], "PBE0-D3(BJ)": [-12.9, -8.2, -4.9], "r²SCAN-D4": [-12.6, -7.9, -4.7], "ωB97M(2)": [-15.1, -10.0, -6.4], "CCSD(T)": [-14.6, -9.5, -6.0]}}}}, "simulated_growth": {"about": "Simulated every 25 °C. Growth is the metal's atoms a nm² in the last cycle, and counts from 0.15. It's unlimited, as in chemical vapour deposition, if it's over 30 or if a dose of the precursor by itself still deposits over a quarter as much after 200 to 1,900 s of it, on the shared steps, which lack any traps or routes that this cycle's add. That deposit may then still be changing, by tenfold or more. What one reactant deposits otherwise is named at about that share, and etching is a net loss of the metal. Such rates assume an endless supply of gas. Self-limited growth needn't be saturated, since the cycle may clear the residues that stop a reactant by itself. A window is where growth is self-limited, the metal's share of the deposit is within 9 at.% of the film's, the precursor doesn't go on depositing with its residues, and no foreign solid is named. One is named only if it's favoured at the end of every dose (in unlimited growth, of the precursor's), among the elements and the incomplete set of compounds, nearly all binary, that were calculated. The face also has to hold over one atom a nm² of each of its foreign elements, even if only in whole ligands, so a solid may be favoured within a window too. Of several, the one that gains most for each of its atoms is named, though another may be more stable. Where the cycles swing, and no solid passes that test in all of them, one that passes it in over half of them is named. All four functionals put every checked deposition from a halide, a carbonyl or RuO4 too far uphill, by about half of its enthalpy's mean size, so a lack of growth, or etching, may be false even where they agree.", "doubt": "MoOCl2 or SiO leaves as fast as its vapour pressure in the model allows at 550 to 650 °C in rev-vdW-DF2; 350 °C in r²SCAN+rVV10; 550 to 650 °C in optB88-vdW; 425 to 550 °C in RPBE. That rate is an upper bound, and the pressure can be several powers of ten off, so any etching, onset or end of growth there is unsure. Near or below the simulated amounts of O*, DFT's layers rebuild the face or react, so their saturation is unsure, and a real face may go on reacting.", "rev-vdW-DF2": {"outcomes": {"50 to 225 °C": "no growth of Mo5Si3, with solid C favoured", "250 to 550 °C": "no growth of Mo5Si3, with solid SiO2 favoured", "575 to 625 °C": "self-limited growth, off the film's composition, with solid SiO2 favoured", "650 °C": "self-limited growth, off the film's composition"}, "°C": [100, 150, 200, 250, 300, 350, 400], "Mo in a cycle": [0, 0.0085, 0, 0, 0, 0, 0], "Si in a cycle": [0, 0.0067, 0.04, 0, 0, 0, 0], "Mo from the precursor alone": [0, 0.0065, 0, 0, 0, 0, 0], "still_changing_in_the_last_cycle": "175 °C", "earlier_cycles_that_did_grow_where_the_last_doesn't,_if_ten_or_more": {"200 °C": 14}, "at_400_°C_where_the_cycles_give_no_growth": {"left_on_each_nm2": {"O*": 20, "Si*": 18}}}, "r²SCAN+rVV10": {"outcomes": {"50 °C": "no growth of Mo5Si3, with solid SiO2 favoured", "75 to 325 °C": "no growth of Mo5Si3, with solid C favoured", "350 to 650 °C": "no growth of Mo5Si3, with solid SiO2 favoured"}, "°C": [100, 150, 200, 250, 300, 350, 400], "Mo in a cycle": [0, 0.014, 0, 0, 0, 0, 0], "Si in a cycle": [0, 0, 0, 0.039, 0, 0, 0], "Mo from the precursor alone": [0, 0.0062, 0.018, 0, 0, 0, 0], "still_changing_in_the_last_cycle": "175 to 200 and 275 to 300 °C", "at_400_°C_where_the_cycles_give_no_growth": {"left_on_each_nm2": {"O*": 20, "Si*": 18}}}, "optB88-vdW": {"outcomes": {"50 to 250 °C": "no growth of Mo5Si3, with solid C favoured", "275 to 550 °C": "no growth of Mo5Si3, with solid SiO2 favoured", "575 to 650 °C": "self-limited growth, off the film's composition, with solid SiO2 favoured"}, "°C": [100, 150, 200, 250, 300, 350, 400], "Mo in a cycle": [0, 0, 0, 0, 0, 0, 0], "Mo from the precursor alone": [0, 0, 0, 0, 0, 0, 0], "still_changing_in_the_last_cycle": "275 °C", "earlier_cycles_that_did_grow_where_the_last_doesn't,_if_ten_or_more": {"225 °C": 10}, "where_the_layer_swings_from_cycle_to_cycle_so_that_the_last_ones'_mean_is_given": "625 °C", "at_400_°C_where_the_cycles_give_no_growth": {"left_on_each_nm2": {"O*": 20, "Si*": 18}}}, "RPBE": {"outcomes": {"50 °C": "no growth of Mo5Si3, with solid SiO2 favoured", "75 to 250 °C": "no growth of Mo5Si3, with solid C favoured", "275 to 425 °C": "no growth of Mo5Si3, with solid SiO2 favoured", "450 to 475 °C": "self-limited growth, off the film's composition, with solid SiO2 favoured", "500 to 525 °C": "self-limited growth, off the film's composition", "550 to 650 °C": "self-limited growth, off the film's composition; a dose converts or removes nearly all of the main solid within reach, so the amounts may depend on that assumed depth"}, "°C": [100, 150, 200, 250, 300, 350, 400], "Mo in a cycle": [0, 0, 0, 0, 0, 0, 0.012], "Si in a cycle": [0, 0, 0.013, 0.0063, 0, 0, 0.024], "Mo from the precursor alone": [0, 0, 0, 0, 0, 0, 0], "still_changing_in_the_last_cycle": "75 to 100 and 250 to 275 °C", "at_400_°C_where_the_cycles_give_no_growth": {"left_on_each_nm2": {"Si*": 18, "O*": 9.7}, "most_limiting_step": "SiO* → SiO(g), in the dose and purge of SiH3CH3. Its barrier on the bare face is 1.66 eV. Made ten times faster both ways, it raises the growth a few cycles later from 0.012 to 0.17, the most of 20 tried that pile up no residue. Over the last 20 of 200 more cycles the mean growth is 0.21 with that haste, and 0.012 without. The gas's vapour pressure may be what limits it."}}, "rev-vdW-DF2, if every adsorbate crowds every other": {"50 to 150 °C": "no growth of Mo5Si3, with solid SiO2 favoured", "175 to 200 °C": "no growth of Mo5Si3, with solid C favoured", "225 to 575 °C": "no growth of Mo5Si3, with solid SiO2 favoured", "600 to 650 °C": "self-limited growth, off the film's composition, with solid SiO2 favoured"}, "rev-vdW-DF2, if a metal atom can join or leave the film with one halogen, as at a kink": {"50 to 225 °C": "no growth of Mo5Si3, with solid C favoured", "250 to 550 °C": "no growth of Mo5Si3, with solid SiO2 favoured", "575 to 625 °C": "self-limited growth, off the film's composition, with solid SiO2 favoured", "650 °C": "self-limited growth, off the film's composition"}}, "one_simulated_cycle": {"about": "Cycle 5 of rev-vdW-DF2's simulation at 575 °C, on each nm². Only the largest amounts are given.", "doses": [{"dose": "MoO2Cl2", "gases_given_off_less_taken_up": {"MoO2Cl2(g)": -0.44, "SiCl2(g)": 0.32, "SiO(g)": 0.15, "MoOCl2(g)": 0.097, "MoOCl3(g)": 0.019}, "left_after_its_purge": {"O*": 20, "Si*": 17}, "change_in_solids": {"MoSi2(s)": 0.32}}, {"dose": "SiH3CH3", "gases_given_off_less_taken_up": {"H2(g)": 2.7, "SiH3CH3(g)": -1.4, "CH3(g)": 1.1, "SiO(g)": 0.32, "CO(g)": 0.29, "C2H2(g)": 0.051}, "left_after_its_purge": {"O*": 19, "Si*": 18}, "change_in_solids": {}}]}, "simulated_window_up_to_400_°C": {"rev-vdW-DF2": "none", "r²SCAN+rVV10": "none", "optB88-vdW": "none", "RPBE": "none", "agreement": "No functional has one.", "rev-vdW-DF2, if every adsorbate crowds every other": "none", "rev-vdW-DF2, if a metal atom can join or leave the film with one halogen, as at a kink": "none"}}